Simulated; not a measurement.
{"formula": "La2MgHfO6", "space_group": "R-3", "property": "band gap", "method": {"name": "HSE06, without phonons or spin–orbit coupling, but for the values that name the coupling", "program": "dft"}, "notes": ["The change that spin–orbit coupling makes to the gap is from HSE06 made self-consistent with it.", "Coordinates of k are in the reciprocal axes of the conventional cell."], "structure": {"cell": {"a": 5.732, "c": 13.78}, "sites": [["La", "6c", 0, 0, 0.2481], ["Mg", "3a", 0, 0, 0], ["Hf", "3b", 0, 0, 0.5], ["O", "18f", 0.0008, 0.4145, 0.2498]], "relaxed_in": "r²SCAN", "starting_structure": "a calculated one from the Alexandria database"}, "values": {"band_gap_eV": 6.27, "gap_type": "indirect", "valence_top_at": "Γ", "conduction_bottom_at": "zone-boundary point k = (0.5, 0, 0.5)", "least_direct_gap_eV": 6.34, "least_direct_gap_at": "Γ", "band_gap_with_spin_orbit_eV": 6.27, "gap_type_with_spin_orbit": "indirect, but nearly direct", "least_direct_gap_with_spin_orbit_eV": 6.29}, "ground_state": {"method": "r²SCAN", "program": "dft", "energy_above_hull_meV_per_atom": 18, "band_gap_eV": 4.85, "band_gap_with_spin_orbit_eV": 4.84, "magnetic_order": "none"}, "notes_on_the_results": {"notes": ["The remaining notes are on the crystal's structure and ground state.", "The crystal lies 18 meV per atom above another structure of this formula, one from Alexandria in space group P2_1/c."], "on_the_method": {"known_error": "In our tests on 19 crystals other than halides to which it gave over 6 eV, HSE06 missed the measured gap, mostly an edge of absorption, by 0.65 eV on average, and was usually too narrow."}}, "run_times": {"this_property": ["HSE06 single point with band energies, 2 runs (10 atoms): 8 s (3×3×3 k-mesh, bands at 1 k-point) and 14 s (50 k-points, bands at 3 k-points) on 16 vCPUs (AMD EPYC).", "HSE06+SOC single point with band energies (10 atoms, 3×3×3 k-mesh, bands at 1 k-point): 36 s on 16 vCPUs (AMD EPYC).", "Together these used 15 vCPU-minutes."]}}